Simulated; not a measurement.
{"formula": "PaU2O6", "space_group": "Immm", "property": "relaxed structure and formation energy", "method": {"name": "r²SCAN+U (U = 1 eV on uranium)", "program": "dft", "known_error": "On oxides and halides of Ce and uranium in our tests, it missed measured formation enthalpies by 0.04 eV per atom on average."}, "notes": ["A learned potential took the relaxation's first steps, and DFT finished it. No distortion of lower symmetry was looked for, except any that an order of spins or orbitals brings, so the crystal may be unstable against one.", "The values with spin–orbit coupling rest on a further run, with no atom moved and the spins started along c. All the others leave it out.", "The hull is built from a list of measured and predicted phases of these elements, in the same method. Most of those were relaxed by a learned potential and then loosely by DFT, which in a few left the potential's cell as it was.", "The energies of the metals with a U, and of O₂, F₂ and Cl₂, each have a shift that is fitted to measured formation enthalpies.", "The states at the Fermi level are averaged over about 0.1 eV.", "A label such as O1 counts that element's sites, in the structure's order.", "Our list of phases has no other structure of this formula, so none was compared.", "Few compounds of Pa have been made, so a missing competing phase is likelier than usual.", "The moments on uranium are the spins alone, without the orbital moment, which opposes the spin and is usually as large or larger. The real moments on uranium, and their order, may be quite different, or they may vanish.", "Protactinium and uranium have no stable isotopes, so this crystal is radioactive.", "The formation energy isn't corrected for spin–orbit coupling.", "r²SCAN+U can choose the wrong magnetic order, or give one to a crystal that really has none."], "caution": "Some of these results are doubtful; see the notes after them.", "structure": {"cell": {"a": 3.83, "b": 5.512, "c": 11.701}, "sites": [["Pa", "2a", 0, 0, 0], ["U", "4i", 0, 0, 0.3342], ["O", "4h", 0, 0.2647, 0.5], ["O", "8l", 0, 0.245, 0.1603]], "relaxed_in": "r²SCAN+U (U = 1 eV on uranium)", "before_relaxation": {"source": "a guess, made by putting other elements into another crystal's structure, and relaxing or resizing it with learned potentials", "space_group": "Immm", "cell": {"a": 3.856, "b": 5.448, "c": 11.514}, "sites": [["Pa", "2a", 0, 0, 0], ["U", "4i", 0, 0, 0.3334], ["O", "4h", 0, 0.2596, 0.5], ["O", "8l", 0, 0.2452, 0.1619]]}}, "values": {"formation_energy_eV_per_atom": -3.796, "energy_above_hull_meV_per_atom": 2, "band_gap_eV": 0.0, "states_at_fermi_level_per_eV_per_atom": 0.26, "unenhanced_sommerfeld_coefficient_mJ_per_K2_per_mol_of_atoms": 0.6, "density_g_per_cm3": 10.8, "volume_Å3_per_atom": 13.72, "magnetic_order": "antiferromagnetic", "kind_of_order_is_decided_in_this_method": true, "net_moment_μB_per_formula_unit": 0.0, "band_gap_with_spin_orbit_eV": 0.0, "states_at_fermi_level_with_spin_orbit_per_eV_per_atom": 0.45, "dimensions_of_bonding": 3, "is_polar": false, "nearest_neighbours_Å": {"Pa–O": 2.31, "U–O": 2.38}, "neighbours": {"Pa": "8 O at 2.31 Å [PaO₈ cube]", "U": "8 O (4 at 2.38, 2 at 2.43 and 2 at 2.44 Å) [UO₈ cube]", "O1": "2 Pa at 2.31 Å and 2 U at 2.43 Å", "O2": "1 Pa at 2.31 Å and 3 U (2 at 2.38 and 1 at 2.44 Å)"}, "shortest_distances_of_other_pairs_Å": {"Pa–Pa": 3.83, "U–U": 3.83, "Pa–U": 3.88}, "lowest_mixture_of_other_formulas": [{"formula": "PaU3O8", "space_group": "Cmmm", "share_of_atoms": 0.667, "formation_energy_eV_per_atom": -3.776, "structure_is_by_analogy": true}, {"formula": "PaUO4", "space_group": "P4/mmm", "share_of_atoms": 0.333, "formation_energy_eV_per_atom": -3.842, "structure_is_by_analogy": true}], "energy_above_that_mixture_meV_per_atom": 2}, "notes_on_the_results": {"notes": ["Through its 8 O, Pa shares edges with 2 Pa and 10 U. Through its 8 O, U shares edges with 5 Pa and 7 U.", "The formation energy is relative to tetragonal Pa, uranium's fitted energy and O₂'s fitted energy.", "The relaxed crystal is itself among the listed phases, one built by analogy with a form of U₂PuO₆.", "Occupations of the f shells' natural orbitals, out of 1 for each spin, with U = 1 eV on uranium: U, majority 0.96 × 2, 0.50, 0.11, 0.04 × 3 and minority 0.10, 0.04 × 3, 0.03 × 3. These 5f orbitals are found without spin–orbit coupling, which would mix them, so the real states are combinations of them.", "The electrons with a U may settle in several states, and this is the lowest that a search found in this cell.", "It has no gap, as the valence and conduction bands overlap, by at least 0.68 eV. r²SCAN puts the filled 5f levels of protactinium too high and the empty ones too low, which can close a gap. Such salts are usually insulators, so the real crystal may well have a gap.", "With spin–orbit coupling it has no gap, as the valence and conduction bands overlap by at least 0.57 eV. Without it there is none, as they overlap by at least 0.68 eV. The two overlaps come from different k-points, so a change in them needn't all be the coupling's."]}, "run_times": {"relaxation_and_ground_state": ["The learned potential PET-OMat, first guess at the structure, which DFT may not use (9 atoms): 11 s on 4 vCPUs (Intel Xeon).", "r²SCAN+U single point, 12 runs: from 31 s (9 atoms, 144 k-points, light settings) to 2.9 min (9 atoms, 72 k-points, spin-polarised) on 4 vCPUs (Intel Xeon), summing to 17 min.", "r²SCAN+U single point, 9 runs (spin-polarised): from 21 s (18 atoms, 72 k-points, light settings) to 3.0 min (36 atoms, 80 k-points, light settings) on 16 vCPUs, summing to 11 min.", "r²SCAN+U search for the lowest filling of the orbitals, 2 runs (9 atoms, 32 k-points, spin-polarised, light settings): 48 s to 6.7 min each on 4 vCPUs (Intel Xeon).", "r²SCAN+U relaxation, 2 runs (9 atoms, 320 k-points, spin-polarised): 2.4 min (5 steps) and 2.8 min (8 steps) on 16 vCPUs (Intel Xeon).", "r²SCAN+U single point with band energies, 4 runs (9 atoms, 960 k-points, spin-polarised): from 76 s (bands at 505 k-points) to 2.2 min (bands at 38 k-points) on 16 vCPUs, summing to 6.8 min.", "r²SCAN+U single point with density of states (9 atoms, 144 k-points, 1,152-point k-mesh for the density of states, spin-polarised): 44 s on 16 vCPUs (Intel Xeon).", "r²SCAN+U+SOC single point with density of states (9 atoms, 144 k-points, 1,152-point k-mesh for the density of states): 4.4 min on 16 vCPUs (Intel Xeon).", "r²SCAN+U+SOC single point with band energies (9 atoms, 144 k-points, bands at 18 k-points): 41 s on 16 vCPUs (AMD EPYC).", "Together these used 9.2 vCPU-hours."]}}